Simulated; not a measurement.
{"formula": "PtO2", "space_group": "P6_3mc", "property": "point defect", "of": {"defect": "C on O's site", "site": ["O", "2b", "1/3", "2/3", 0.387]}, "method": {"name": "HSE06 supercell at one k-point, with the atoms held where r²SCAN+rVV10 left them after a search in PBEsol, and corrected for its size", "program": "VASP 6.6.1, with our DFT code for the band gap and the permittivities, and pydefect 0.10.1 for the correction"}, "notes": ["Only the nearest neighbours are listed, so longer bonds may be left out.", "In such a compound of Pt, HSE06's gap may be too wide as well as too narrow, and the levels' depths err with it.", "The remaining notes are on the crystal's structure and ground state.", "In our tests on compounds of Rh, Ir, Pd, Pt or Au with oxygen or a halogen, the gap in r²SCAN+rVV10 was typically 30 to 50% narrower than HSE06's, which may itself be too wide."], "caution": "Some of these results are doubtful; see the notes after them.", "values": {"host_band_gap_eV": 3.04, "stable_charges": [0, -1], "further_charges_may_be_stable": true, "transition_levels": [{"charges": "0/-1", "above_valence_band_eV": 2.16, "below_conduction_band_eV": 0.89}]}, "structure": {"cell": {"a": 3.118, "c": 8.246}, "sites": [["Pt", "2b", "1/3", "2/3", 0], ["O", "2a", 0, 0, 0.1133], ["O", "2b", "1/3", "2/3", 0.387]], "relaxed_in": "r²SCAN+rVV10", "starting_structure": "a calculated one from the Materials Project"}, "ground_state": {"method": "r²SCAN+rVV10", "program": "our DFT code", "energy_above_hull_meV_per_atom": 73, "magnetic_order": "none"}, "notes_on_the_results": {"notes": ["Charges from 0 to −2 were calculated, in a supercell of 72 atoms whose images lie 10.3 Å apart. There, at one mean-value k-point, away from Γ, VASP relaxed ten defect structures with PBEsol, and then, with r²SCAN+rVV10, the best at each charge that the defect held. A relaxation stops, often at its first step in the second functional, once it is predicted to gain under 4 meV more in the first or 8 meV in the second, and that gain is counted. One that runs out of steps may have up to 50 meV left. The size correction (after Kumagai and Oba) uses a static permittivity of 3.7 to 12.9 by axis. Of two sites it is on the one that is lowest at a charge of −2, by 0.06 eV in PBEsol. Its other charges were started only there, and on another site its levels may differ.", "VASP then ran HSE06 on three of the defect's structures and on the perfect cell, with the atoms held. Those are the states that were stable in r²SCAN or might become so, and the hybrid hasn't tested any other charge. The valence-band top is the perfect cell's highest level, moved by r²SCAN's step from its k-point to the true top, and the gap of 3.0 eV is HSE06's by our DFT code. These values leave out spin–orbit coupling, which widens the ground state's gap by 0.02 eV.", "As the Fermi level rises through the gap, the defect's charge goes from 0 to −1. (0/−1) lies 2.16 eV above the valence-band top and 0.89 eV below the conduction-band bottom. No positive state was found to be stable in the gap.", "Counting from the valence-band top, the study from r²SCAN+rVV10's energies, in the same gap, has (0/−1) at 2.21 eV.", "At a charge of −1, with one unpaired electron and 50% of the atoms' spin on one C, it has 3 Pt at 1.97 Å, where O had 3 Pt at 2.03 Å. At a charge of 0, it has 3 Pt at 1.92 Å, where O had 3 Pt at 2.03 Å.", "No run was made at a positive charge, since the search stops where PBEsol shows no level of the defect's own for more holes, so such a state isn't ruled out.", "The remaining notes are on the crystal's structure and ground state.", "The crystal lies 73 meV per atom above another structure of this formula, a measured one (COD 1530633) in space group Pnnm."], "on_the_method": {"known_error": "Only two deep acceptors' levels were checked, which were 0.06 and 0.13 eV deeper than measured."}}, "run_times": {"this_property": ["Our DFT code, r²SCAN single point, 2 runs (6 atoms): 5 s (192 k-points) and 7 s (720 k-points) on 4 vCPUs (AMD EPYC).", "Our DFT code, r²SCAN single point with band energies, 3 runs (6 atoms, 192 k-points): from 6 s (bands at 30 k-points) to 8 s (bands at 89 k-points) on 4 vCPUs (AMD EPYC), summing to 20 s.", "Our DFT code, HSE06 single point with band energies (6 atoms, 192 k-points, bands at 5 k-points): 35 s on 16 vCPUs (Intel Xeon).", "Our DFT code, r²SCAN single point with band energies (6 atoms, 324 k-points, bands at 4 k-points): 9 s on 4 vCPUs (Intel Xeon).", "Our DFT code, r²SCAN DFPT Γ-point phonons, permittivity and Born charges with their ground state (6 atoms, 324 k-points, further k-points of its own for the field's response): 71 s on 4 vCPUs (Intel Xeon).", "pydefect, finite-size charge corrections, 11 runs: 2 to 3 s each on 4 vCPUs, summing to 28 s.", "Its runs, timed or not, include those on the perfect crystal, and the semilocal search for the defect's structures."]}}